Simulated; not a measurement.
{"formula": "Rb3Ba2PaO6", "space_group": "C2/m", "property": "refractive index and optical absorption", "method": {"name": "r²SCAN by independent particles, moved to HSE06's gap, without excitons, local fields, phonons or spin–orbit coupling", "program": "dft", "known_error": "In our tests on 54 crystals with direct gaps over 1.2 eV, it missed the refractive index measured below the gap by 3% on average, while Abbe numbers were about a quarter too high, and absorption near the edge was often only half the measured."}, "notes": ["If p, d or f levels of Pa form a band edge, spin–orbit coupling mixes them, which can brighten a weak or forbidden transition, though not one that parity forbids, and can shrink the spread between polarisations. r²SCAN misplaces the f levels of Pa, so the transitions from or to them are unreliable.", "The onsets share the error of HSE06's gap. In our three tests on gaps that end in an empty f level, HSE06 without spin–orbit coupling lay 0 to 1.1 eV above the measured optical gap.", "Coordinates of k are in the reciprocal axes of the conventional cell.", "The remaining notes are on the crystal's structure and ground state.", "Few compounds of Pa have been made, so a missing competing phase is likelier than usual.", "Where empty 5f levels set the gap, that in r²SCAN can be far narrower than a hybrid functional's, and we haven't tested it against measurement.", "With spin–orbit coupling a gap in r²SCAN is usually too narrow, so it needn't be nearer the real one than the gap without."], "caution": "Some of these results are doubtful; see the notes after them.", "structure": {"cell": {"a": 6.651, "b": 11.513, "c": 6.859, "beta": 108.94}, "sites": [["Rb", "2a", 0, 0, 0], ["Rb", "4g", 0, 0.3352, 0], ["Ba", "4h", 0, 0.1668, 0.5], ["Pa", "2d", 0, 0.5, 0.5], ["O", "4i", 0.2839, 0, 0.6871], ["O", "8j", 0.2018, 0.3608, 0.6875]], "relaxed_in": "r²SCAN", "starting_structure": "a calculated one from the Alexandria database"}, "values": {"refractive_index_at_long_wavelengths": 1.82, "electronic_permittivity": 3.31, "refractive_index_at_589_nm": 1.85, "refractive_index_at_589_nm_by_polarisation": {"perpendicular to the ab plane": 1.82, "along a": 1.87, "along b": 1.87}, "birefringence_at_long_wavelengths": 0.049, "birefringence_at_589_nm": 0.054, "abbe_number": 36, "onset_of_direct_absorption_at_1_per_μm_eV": 4.8, "onset_above_band_gap_eV": 0.26, "onset_of_direct_absorption_at_10_per_μm_eV": 5.52, "direct_absorption_at_589_nm_per_μm": 0, "efficiency_of_an_ideal_solar_cell_0.5_μm_thick_by_direct_absorption_percent": 0.0}, "ground_state": {"method": "r²SCAN", "program": "dft", "energy_above_hull_meV_per_atom": 0, "magnetic_order": "none"}, "notes_on_the_results": {"notes": ["Every transition is moved up by 0.96 eV, which makes the least direct gap 4.69 eV, as in HSE06. The band gap in HSE06 is 4.53 eV, and without phonons nothing is absorbed between the two.", "The transition across r²SCAN's least direct gap, at the zone-boundary point k = (0.5, 0.5, −0.5), is forbidden or nearly so: its Kane energy 2|p|²/m is under 0.01 eV. The first transition at that point whose mean Kane energy is 1 eV or more lies 2.47 eV higher.", "Some polarisation reaches 1 per μm at 4.76 eV, and at 5.04 eV all of them do, a spread of 0.28 eV. The first polarisation lies along b and the last nearly perpendicular to the ab plane, 90° apart.", "Up to 12 eV, the mean ε₂, smoothed by 0.1 eV, has peaks of 2.5 at 6.1 eV and 4.0 at 9.7 eV.", "Spin–orbit coupling, which is left out, narrows the least direct gap by 0.23 eV, and may move the onsets by as much."]}, "run_times": {"this_property": ["HSE06 single point with band energies (12 atoms, 3×3×3 k-mesh, bands at 7 k-points): 2.1 min on 16 vCPUs (Intel Xeon).", "r²SCAN single point with independent-particle optics (12 atoms, 84 k-points, 118 bands, k·p interpolation between the k-points): 2.0 min on 4 vCPUs (Intel Xeon).", "r²SCAN single point with independent-particle optics (12 atoms, 84 k-points, 1 k-point for the optics, 48 empty bands): 32 s on 4 vCPUs (Intel Xeon).", "Together these used 44 vCPU-minutes."]}}